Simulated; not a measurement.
{"formula": "Sr2PdAl2", "space_group": "C2/c", "property": "relaxed structure and formation energy", "method": {"name": "r²SCAN", "program": "dft", "known_error": "On alloys and other crystals with few anions or none in our tests, it missed measured formation enthalpies by 0.05 eV per atom and volumes by 1.5% on average. Its competing phases and elements may have used any of our builds. Put on one zero, their energies agreed within 0.13 meV per atom in nine of ten, but about one magnetic run in fifty ended in another state."}, "notes": ["A learned potential took the relaxation's first steps, and DFT finished it. No distortion of lower symmetry was looked for, except any that an order of spins or orbitals brings, so the crystal may be unstable against one.", "The hull is built from a list of measured and predicted phases of these elements, in the same method. Most of those were relaxed by a learned potential and then loosely by DFT, which in a few left the potential's cell as it was.", "In our tests the cohesive energies of 22 transition metals missed by 0.4 eV per atom on average, and a compound carries its elements' errors in proportion.", "The states at the Fermi level are averaged over about 0.1 eV.", "The formation energy is relative to fcc Sr (ferromagnetic in r²SCAN, unlike the real metal; the moments lower that metal by about 8 meV per Sr atom), fcc Pd (ferromagnetic in r²SCAN, unlike the real metal; the moments lower that metal by about 10 meV per Pd atom) and fcc Al.", "Our list of phases has no other structure of this formula, so none was compared."], "structure": {"cell": {"a": 9.795, "b": 7.441, "c": 7.599, "beta": 101.52}, "sites": [["Sr", "8f", 0.1952, 0.0477, 0.2943], ["Pd", "4e", 0, 0.3913, 0.25], ["Al", "8f", 0.0299, 0.3207, 0.936]], "relaxed_in": "r²SCAN", "before_relaxation": {"source": "a calculated one from the Alexandria database", "space_group": "C2/c", "cell": {"a": 9.781, "b": 7.478, "c": 7.619, "beta": 101.69}, "sites": [["Sr", "8f", 0.1962, 0.05, 0.2989], ["Pd", "4e", 0, 0.3962, 0.25], ["Al", "8f", 0.0312, 0.3144, 0.937]]}}, "values": {"formation_energy_eV_per_atom": -0.495, "energy_above_hull_meV_per_atom": 37, "cohesive_energy_eV_per_atom": 3.47, "band_gap_eV": 0.0, "states_at_fermi_level_per_eV_per_atom": 0.48, "unenhanced_sommerfeld_coefficient_mJ_per_K2_per_mol_of_atoms": 1.14, "density_g_per_cm3": 4.11, "volume_Å3_per_atom": 27.13, "magnetic_order": "none", "dimensions_of_bonding": 3, "is_polar": false, "nearest_neighbours_Å": {"Pd–Al": 2.52, "Sr–Pd": 3.17}, "neighbours": {"Sr": "2 Pd at 3.17 and 3.28 Å, 7 Al at 3.38 to 3.87 Å and 5 Sr (1 at 3.75, 2 at 3.87 and 2 at 3.97 Å)", "Pd": "4 Al (2 at 2.52 and 2 at 2.55 Å) and 4 Sr (2 at 3.17 and 2 at 3.28 Å)", "Al": "2 Pd at 2.52 and 2.55 Å, 2 Al at 2.77 and 2.94 Å and 7 Sr at 3.38 to 3.87 Å"}, "lowest_mixture_of_other_formulas": [{"formula": "SrPdAl2", "space_group": "Cmcm", "share_of_atoms": 0.8, "formation_energy_eV_per_atom": -0.665, "structure_is_by_analogy": true}, {"formula": "Sr", "share_of_atoms": 0.2}], "energy_above_that_mixture_meV_per_atom": 37}, "notes_on_the_results": {"notes": ["The relaxed crystal is itself among the listed phases, one from Alexandria.", "No moments survive from a start with parallel spins."]}, "run_times": {"relaxation_and_ground_state": ["The learned potential PET-MAD, first guess at the structure, which DFT may not use (10 atoms): 14 s on 4 vCPUs (AMD EPYC).", "r²SCAN single point, 4 runs (10 atoms): from 6 s (147 k-points, light settings) to 23 s (320 k-points) on 4 vCPUs, summing to 60 s.", "r²SCAN relaxation (10 atoms, 144 k-points, 5 steps): 15 s on 16 vCPUs (Intel Xeon).", "r²SCAN single point with band energies (10 atoms, 192 k-points, bands at 268 k-points): 22 s on 16 vCPUs (AMD EPYC).", "Together these used 15 vCPU-minutes."]}}